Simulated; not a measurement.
{"formula": "Gd6NpO12", "space_group": "R-3", "property": "relaxed structure and formation energy", "method": {"name": "r²SCAN", "program": "dft", "known_error": "On compounds of Pa to Cm in our tests, with or without rVV10, it missed over 50 measured formation enthalpies by 0.07 to 0.08 eV per atom and 147 volumes by 2.2% on average."}, "notes": ["A learned potential took the relaxation's first steps, and DFT finished it. No distortion of lower symmetry was looked for, except any that an order of spins or orbitals brings, so the crystal may be unstable against one.", "The values with spin–orbit coupling rest on a further run, with no atom moved and the spins started along c. All the others leave it out. With Pa to Cm we haven't tested the coupling's effect on the formation energy against measurement, and it can differ much between functionals and between programs.", "The hull is built from a list of measured and predicted phases of these elements, in the same method. Most of those were relaxed by a learned potential and then loosely by DFT, which in a few left the potential's cell as it was.", "In our tests the cohesive energies of Th to Cm missed by up to 1 eV per atom.", "A label such as O1 counts that element's sites, in the structure's order.", "Our list of phases has no other structure of this formula, so none was compared.", "A partly filled 5f shell has several states in r²SCAN, and a calculation can end in one that is up to 0.1 eV per atom above the lowest, with another gap and another ranking of the magnetic orders.", "The moments on neptunium are the spins alone, without the orbital moment, which opposes the spin and is usually as large or larger. The real moments on neptunium, and their order, may be quite different, or they may vanish.", "Neptunium has no stable isotope, so this crystal is radioactive.", "With spin–orbit coupling a gap in r²SCAN is usually too narrow, so it needn't be nearer the real one than the gap without.", "r²SCAN can choose the wrong magnetic order, or give one to a crystal that really has none."], "caution": "Some of these results are doubtful; see the notes after them.", "values": {"formation_energy_eV_per_atom": -3.679, "energy_above_hull_meV_per_atom": 0, "cohesive_energy_eV_per_atom": 6.97, "band_gap_eV": 2.23, "gap_is_direct": false, "least_direct_gap_eV": 2.24, "density_g_per_cm3": 8.21, "volume_Å3_per_atom": 14.61, "magnetic_order": "ferrimagnetic", "kind_of_order_is_decided_in_this_method": false, "net_moment_μB_per_formula_unit": 1.0, "formation_energy_with_spin_orbit_eV_per_atom": -3.695, "band_gap_with_spin_orbit_eV": 1.87, "dimensions_of_bonding": 3, "is_polar": false, "nearest_neighbours_Å": {"Np–O": 2.07, "Gd–O": 2.25}, "neighbours": {"Gd": "7 O (6 at 2.25 to 2.42 and 1 at 2.72 Å)", "Np": "6 O at 2.07 Å [NpO₆ octahedron, angles 84 to 96°]", "O1": "4 Gd (1 at 2.25, 2 at 2.30 and 1 at 2.33 Å)", "O2": "1 Np at 2.07 Å and 3 Gd (2 at 2.42 and 1 at 2.72 Å)"}, "shortest_distances_of_other_pairs_Å": {"Gd–Gd": 3.61, "Gd–Np": 3.71}, "lowest_mixture_of_other_formulas": [{"formula": "Gd2O3", "space_group": "Ia-3", "share_of_atoms": 0.526, "formation_energy_eV_per_atom": -3.722, "structure_is_from": "the Materials Project"}, {"formula": "Gd2NpO6", "space_group": "C2/c", "share_of_atoms": 0.474, "formation_energy_eV_per_atom": -3.504, "structure_is_by_analogy": true}], "energy_above_that_mixture_meV_per_atom": -61}, "structure": {"cell": {"a": 10.044, "c": 9.53}, "sites": [["Gd", "18f", 0.0406, 0.2529, 0.6428], ["Np", "3a", 0, 0, 0], ["O", "18f", 0.0324, 0.2223, 0.3997], ["O", "18f", 0.0388, 0.1936, 0.8887]], "relaxed_in": "r²SCAN", "before_relaxation": {"source": "a guess, made by putting other elements into another crystal's structure, and relaxing or resizing it with learned potentials", "space_group": "R-3", "cell": {"a": 10.044, "c": 9.527}, "sites": [["Gd", "18f", 0.04, 0.2524, 0.6426], ["Np", "3a", 0, 0, 0], ["O", "18f", 0.032, 0.2218, 0.3993], ["O", "18f", 0.0372, 0.1925, 0.8882]]}}, "notes_on_the_results": {"notes": ["Through its 7 O, Gd shares edges with 8 Gd and 1 Np, and corners with 2 Gd and 1 Np. Through its 6 O, Np shares edges with 6 Gd, and corners with 6 Gd.", "The formation energy is relative to ferromagnetic hcp Gd, α-Np and O₂ molecules.", "The relaxed crystal is itself among the listed phases, one built by analogy with a form of Y₆UO₁₂.", "The magnetic order is undecided, since the lowest states are too close to rank with confidence.", "The band gap is indirect, from Γ to the zone-boundary point k = (0.5, 0, 0.5). Both edges of the gap belong to the majority spin. The least direct gap within one spin lies at the zone-boundary point k = (0.5, 0, 0.5). r²SCAN puts the filled 5f levels of neptunium too high and the empty ones too low, so the real gap may be much wider than r²SCAN's, as it was by 1.5 to 2 eV in our tests of three dioxides. Here k is in the reciprocal axes of the conventional cell."]}, "run_times": {"relaxation_and_ground_state": ["The learned potential PET-OMat, first guess at the structure, which DFT may not use (19 atoms): 9 s on 4 vCPUs (Intel Xeon).", "r²SCAN single point, 16 runs (19 atoms, spin-polarised): from 42 s to 3.0 min (both of those: 3×3×3 k-mesh, light settings) on 4 vCPUs (Intel Xeon), summing to 30 min.", "r²SCAN single point, 24 runs (spin-polarised): from 11 s (38 atoms, 10 k-points, light settings) to 95 s (38 atoms, 80 k-points) on 16 vCPUs, summing to 18 min.", "r²SCAN relaxation (19 atoms, 54 k-points, spin-polarised, 6 steps): 90 s on 16 vCPUs (Intel Xeon).", "r²SCAN single point with band energies, 3 runs (19 atoms, spin-polarised): from 35 s (3×3×3 k-mesh, bands at 14 k-points) to 1.8 min (160 k-points, bands at 26 k-points) on 16 vCPUs (Intel Xeon), summing to 4.2 min.", "r²SCAN+SOC single point with band energies, 2 runs (19 atoms, 3×3×3 k-mesh): 5.2 min (bands at 14 k-points) and 34 min (with a search for the band edges over many further k-points) on 16 vCPUs (Intel Xeon).", "Together these used 19 vCPU-hours."]}}